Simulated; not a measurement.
{"formula": "Mn3C", "space_group": "Cmcm", "property": "relaxed structure and formation energy", "method": {"name": "r²SCAN", "program": "dft", "known_error": "On magnetic metals in our tests, it missed measured formation enthalpies by 0.08 eV per atom and volumes by 2% on average. Its competing phases and elements may have used one too. Put on one zero, their energies agreed within 0.13 meV per atom in nine of ten, but about one magnetic run in fifty ended in another state."}, "notes": ["A learned potential took the relaxation's first steps, and DFT finished it. No distortion of lower symmetry was looked for, except any that an order of spins or orbitals brings, so the crystal may be unstable against one.", "The hull is built from a list of measured and predicted phases of these elements, in the same method. Most of those were relaxed by a learned potential and then loosely by DFT, which in a few left the potential's cell as it was.", "In our tests the cohesive energies of 22 transition metals missed by 0.4 eV per atom on average, and a compound carries its elements' errors in proportion.", "The states at the Fermi level are averaged over about 0.1 eV.", "A label such as Mn1 counts that element's sites, in the structure's order.", "r²SCAN can give a metal moments that are too large, or that the real one lacks, and can choose the wrong order.", "r²SCAN's large moments on Mn made several metals' volumes over 5% too large in our tests."], "caution": "Some of these results are doubtful; see the notes after them.", "structure": {"cell": {"a": 2.848, "b": 8.695, "c": 6.871}, "sites": [["Mn", "4c", 0, 0.0878, 0.25], ["Mn", "8f", 0, 0.3606, 0.0673], ["C", "4c", 0, 0.7589, 0.25]], "relaxed_in": "r²SCAN", "before_relaxation": {"source": "a calculated one from the Alexandria database", "space_group": "Cmcm", "cell": {"a": 2.625, "b": 8.315, "c": 6.718}, "sites": [["Mn", "4c", 0, 0.0837, 0.25], ["Mn", "8f", 0, 0.3682, 0.0698], ["C", "4c", 0, 0.7634, 0.25]]}}, "values": {"formation_energy_eV_per_atom": 0.061, "energy_above_hull_meV_per_atom": 137, "cohesive_energy_eV_per_atom": 4.26, "band_gap_eV": 0.0, "states_at_fermi_level_per_eV_per_atom": 0.6, "unenhanced_sommerfeld_coefficient_mJ_per_K2_per_mol_of_atoms": 1.4, "density_g_per_cm3": 6.9, "volume_Å3_per_atom": 10.64, "magnetic_order": "ferrimagnetic", "kind_of_order_is_decided_in_this_method": true, "net_moment_μB_per_formula_unit": 2.27, "dimensions_of_bonding": 3, "is_polar": false, "nearest_neighbours_Å": {"Mn–C": 2.06}, "neighbours": {"Mn1": "2 C at 2.06 Å (87° apart) and 12 Mn at 2.64 to 2.85 Å", "Mn2": "3 C (2 at 2.09 and 1 at 2.42 Å, the nearest two 86° apart) and 11 Mn at 2.51 to 2.85 Å", "C": "8 Mn (2 at 2.06, 4 at 2.09 and 2 at 2.42 Å)"}, "lowest_mixture_of_other_formulas": [{"formula": "Mn4C", "space_group": "Pm-3m", "share_of_atoms": 0.625, "formation_energy_eV_per_atom": -0.076, "structure_is_from": "our own calculations"}, {"formula": "Mn2C", "space_group": "Pnnm", "share_of_atoms": 0.375, "formation_energy_eV_per_atom": -0.077, "structure_is_by_analogy": true}], "energy_above_that_mixture_meV_per_atom": 137}, "measured": ["Measured on Mn3C (Pnma): density 7.53 g/cm³ (X-ray).", "Measured on Mn3C (Pnma): formation enthalpy -15.062 kJ/mol (298 K).", "Measured on Mn3C (Pnma): formation enthalpy -15.1 kJ/mol (298 K).", "Measured on Mn3C (Pnma): formation enthalpy -0.039027 eV/atom (298 K)."], "notes_on_the_results": {"notes": ["Through its 2 C, Mn1 shares edges with 2 Mn, and corners with 10 Mn (Mn–C–Mn 72 to 141°). Through its 3 C, Mn2 shares edges with 4 Mn, and corners with 13 Mn (Mn–C–Mn 72 to 141°).", "The formation energy is relative to antiferromagnetic δ-Mn (lower in r²SCAN than its usual form) and graphite.", "Another structure of this formula, one built by analogy with a form of Fe₃C, in space group P6_322, lies 69 meV per atom below the crystal. That structure has a formation energy of −0.008 eV per atom and 11.6 Å³ per atom, and is listed with 8 atoms in its primitive cell. On its own mesh of k-points, that structure's gap is zero in r²SCAN.", "Another structure of this formula, one from the Materials Project in space group Pnma, lies 40 meV per atom below the crystal.", "A non-collinear magnetic order, of which none was calculated, is likely to be lower.", "In its magnetic order, a distortion shifts atoms by up to 0.07 Å, which is averaged out in the structure that is given."]}, "run_times": {"relaxation_and_ground_state": ["The learned potential PET-OMat, first guess at the structure, which DFT may not use (8 atoms): 11 s on 4 vCPUs (AMD EPYC).", "r²SCAN single point (8 atoms, 144 k-points, spin-polarised): 3.5 min on 4 vCPUs (AMD EPYC).", "r²SCAN single point, 2 runs (8 atoms, 600 k-points, spin-polarised, light settings): 2.2 to 3.8 min each on 16 vCPUs (AMD EPYC).", "r²SCAN relaxation, 11 runs (spin-polarised): from 9 s (8 atoms, 432 k-points, 4 steps) to 34 s (8 atoms, 432 k-points, 8 steps) on 16 vCPUs (AMD EPYC), summing to 4.1 min.", "r²SCAN single point, 22 runs (8 atoms, spin-polarised, light settings): from 12 s (576 k-points) to 39 s (450 k-points) on 4 vCPUs (AMD EPYC), summing to 8.6 min.", "r²SCAN single point, 29 runs (spin-polarised): from 7 s (8 atoms, 576 k-points, light settings) to 27 s (8 atoms, 1,080 k-points) on 16 vCPUs (AMD EPYC), summing to 6.5 min.", "r²SCAN single point, with its SCF unconverged (8 atoms, 600 k-points, spin-polarised, light settings): 3.2 min on 4 vCPUs (AMD EPYC).", "r²SCAN single point with band energies (8 atoms, 960 k-points, bands at 426 k-points, spin-polarised): 30 s on 16 vCPUs (AMD EPYC).", "Together these used 5.6 vCPU-hours."]}}